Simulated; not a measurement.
{"formula": "PbTe", "space_group": "Fm-3m", "property": "relaxed structure and ground state", "method": {"name": "RPBE", "program": "dft", "in_general": "The crystal is relaxed with density functional theory in a plane-wave PAW code, using RPBE, a GGA functional, with spin. DFT starts from a learned potential's guess (PET-MAD or PET-OMat) where that lies near the starting structure, and from the starting structure too where the guess goes far. A few collinear magnetic orders are tried wherever a moment survives, and the relaxation keeps the starting symmetry unless such an order lowers it. All this is at 0 K, for perfectly ordered crystals, without zero-point energy, spin–orbit coupling, a Hubbard U or long-range dispersion forces.", "caveats": ["Spin–orbit coupling, which is left out, may narrow or close this gap. In our tests on 186 insulators with lead, pooled over methods from PBE and r²SCAN to hybrids and G₀W₀, it took 0.3 eV off the gap in the median, and up to 1.4."]}, "values": {"volume_Å3_per_atom": 36.84, "density_g_per_cm3": 7.55, "formation_energy_eV_per_atom": -0.417, "band_gap_eV": 0.97, "least_direct_gap_eV": 0.97, "magnetic_order": "none"}, "structure": {"cell": {"a": 6.655}, "sites": [["Pb", "4a", 0, 0, 0], ["Te", "4b", 0.5, 0.5, 0.5]], "relaxed_in": "RPBE", "starting_structure": "a measured one from the Crystallography Open Database", "before_relaxation": {"space_group": "Fm-3m", "cell": {"a": 6.454}, "sites": [["Pb", "4a", 0, 0, 0], ["Te", "4b", 0.5, 0.5, 0.5]]}}, "measured": ["Measured at 298 K: a = 6.454 Å (Noda et al., Acta Crystallographica C, 1987; COD 9011358). The relaxed volume is 9.6% larger."], "notes_on_the_results": {"notes": ["Relaxed PbTe: space group Fm-3m, 2 atoms in the primitive cell, 36.84 Å³ per atom, 7.55 g/cm³", "Neighbours: Pb has 6 Te at 3.33 Å [PbTe₆ octahedron]. Te has 6 Pb at 3.33 Å.", "Formation energy: −0.417 eV per atom, from fcc Pb (space group Fm-3m) and trigonal Te (space group P3_121).", "Magnetism: no moments survive from a start with parallel spins.", "Band gap (RPBE): 0.97 eV, direct, at L. Spin–orbit coupling, which is left out, may narrow or close this gap. In our tests on 186 insulators with lead, pooled over methods from PBE and r²SCAN to hybrids and G₀W₀, it took 0.3 eV off the gap in the median, and up to 1.4."]}, "run_times": {"this_calculation": ["RPBE single point (2 atoms, 5×5×5 k-mesh, spin-polarised): 2 s on 4 vCPUs (Intel Xeon).", "RPBE relaxation, 2 runs (2 atoms): 2 s (8×8×8 k-mesh, 2 steps) and 7 s (5×5×5 k-mesh, 5 steps) on 4 vCPUs (Intel Xeon).", "RPBE single point with band energies, 2 runs (2 atoms, 7×7×7 k-mesh): 3 s (bands at 3 k-points) and 5 s (bands at 72 k-points) on 4 vCPUs (Intel Xeon).", "Together these used 76 vCPU-seconds."]}}